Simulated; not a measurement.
{"step": "Si3H8* → SiH3SiH2* + SiH3*", "covered_by": "iPr-amd*, 2 in the cell, or 1.3 a nm²", "abbreviations": {"iPr-amd": "N,N'-diisopropylacetamidinate, C8H17N2"}, "face": "CoSi(100)", "about": "Part of a network of reactions for the thermal atomic layer deposition of CoSi on itself. The slab was cut from the crystal at rev-vdW-DF2's lattice (a = 4.419 Å), and is 7.5 Å thick, with its lowest 50% of atoms held and Co and Si outermost. In rev-vdW-DF2 it had the lowest surface energy, by only 1 to 3%, of 29 endings of 6 low-index faces that aren't polar, each in its smallest cell, at chemical potentials midway between those of the film's equilibria with its two neighbouring solids. In rev-vdW-DF2's tests of this slab with Cl, CO and an adatom, a finer k-mesh than the energies' moved an energy of adsorption by up to 0.008 eV (0.5%), a wider cell (where the site was the same) by 0.005 eV (0.3%), and more held layers by 0.01 eV (0.7%), where the percentages are of those energies' mean size. The clean slab has no moment in rev-vdW-DF2, but r²SCAN+rVV10 has a magnetic state that is 20 meV an atom lower, which isn't used.", "method": "Plane-wave PAW DFT in our DFT code. rev-vdW-DF2 made the structures and vibrations, from starts that learned potentials proposed, and r²SCAN+rVV10, optB88-vdW and RPBE are single points on those structures. optB88-vdW is close kin to rev-vdW-DF2, so their agreement shows little. RPBE has no dispersion, so it binds large fragments too weakly, to the slab and to each other. A star marks what is adsorbed. Energies are electronic, with no zero-point energy unless they say so. PET-MAD ran with D3 dispersion. The slab is Co64Si64, with its lowest 64 atoms held, in a cell of 1.56 nm² by 25 Å, with a dipole correction. Its k-mesh is 2×2 shifted for structures and 2×2 shifted for energies, which are extrapolated from a Gaussian smearing of 0.2 eV. Each energy had a search for lower electronic states. rev-vdW-DF2's also tested for a magnet, and the other methods have spin only where it found one. In a bond or a structure the slab's atoms are marked (s) and the layer's (l), and z is from the slab's highest atom under the layer alone. Atoms count as bonded within 1.22 times the sum of their covalent radii plus 0.1 Å, and hollows of different stacking aren't told apart. Wavenumbers are with the slab held still, so by the reduced mass the stretch of a bond to one of its atoms is too low, by up to about half where that atom is much the lighter. The layer is held still too, so the stretch of a heavy atom's bond to one of its light atoms can be several times too low. The layer's copies are spectators, and whatever the equation names is added to them. Every structure has that same count, which stay whole on the slab but are arranged anew, and its energy is taken against the layer alone, as its own search arranged it, which needn't be the lowest way. What is added can squeeze the spectators into the rest of a small cell, which can cost more than on a wide face at this coverage. Only a metal atom that is added, bare or in a complex, may bond to spectators, and not if one of its ligands is their like. Any other bond to one counts as another species, and so as another step. Whether such a layer would form, or last at a process's temperature, isn't tested here. Each reactant and product is at its lowest found, in a cell of its own with the whole layer. But Si3H8* was sought by landing the free molecule, so a lower form may lie behind a barrier. A path may pass through such a form, and the values still count from the given one.", "the_layer_alone_in_rev-vdW-DF2": {"copies_by_their_bonds": {"N to 1 Co; N to 1 Si": 2}}, "search": "The learned potential PET-MAD began 18 scans and 40 guesses with the bonds half made, tried tops in 64 further arrangements of the spectators, and refined the lowest. DFT tried 1 of its lowest paths, and a lower one may exist. Moves between sites, of the spectators too, are taken to be faster than the step.", "known_errors": ["Against 15 barriers of small molecules on Ru, Rh, Ir and NiAl, derived from measurements (three are those of functionals that match molecular beams, one of them RPBE), the mean absolute error was 0.41 eV (46% of the mean size) in rev-vdW-DF2, 0.50 (55%) in r²SCAN+rVV10, 0.35 (39%) in optB88-vdW and 0.16 (18%) in RPBE. On average rev-vdW-DF2 put the 7 from the gas 0.56 eV (77%) too low, the 5 splittings on the surface 0.29 eV (31%) too low and the 3 recombinations 0.28 eV (22%) too high. In rev-vdW-DF2, 29 differences between them of over 0.2 eV (0.87 on average) were 58% off, and 86% had the right sign. So rev-vdW-DF2 missed our pass mark (0.2 eV and 25%, with differences under 50% off and 85% right in sign). RPBE met it. Trends between faces are barely tested. No measured case had a halogen, a precursor or a large ligand, or was on Mo or a silicide.", "That check is of clean faces. Among spectators only two values were checked, water's binding among O on Ru and CO's barrier to burning among O on Rh (with 0.44 of a layer, against the measured 0.5), and the mean absolute error was 0.18 eV (20% of the mean size) in rev-vdW-DF2, 0.33 (37%) in r²SCAN+rVV10, 0.18 (21%) in optB88-vdW and 0.27 (30%) in RPBE. These are too few for a pass.", "A lower arrangement may exist. A fragment that is no step's reactant has seldom had such a start.", "Of 161 random states and tops on covered faces, a search twice as long from another seed found one lower by over 0.1 eV for 29 (18%), by 1.12 eV at most, and only a higher one for 25. It found one for 1 of the 2 that had none.", "In 14 random cases with no spin in the narrower cells, VASP's r²SCAN+rVV10 gave the saddles' heights over their two ends within 0.008 eV of this program's on average (1.0% of their mean size), and 0.04 eV at worst."], "outcome": "The top is a saddle that was converged on DFT's forces, with a negative curvature along its mode. DFT relaxations from its two sides gave the structures before and after it. Those could stop at 0.05 eV/Å, so either may be a shelf and no true minimum.", "top_above_the_reactants_eV": {"covered": {"rev-vdW-DF2": 0.39, "r²SCAN+rVV10": 0.47, "optB88-vdW": 0.37, "RPBE": 0.46, "range": "0.10 eV, 24% of their mean size (0.10 eV without RPBE)"}, "clean": {"rev-vdW-DF2": 0.4, "r²SCAN+rVV10": 0.49, "optB88-vdW": 0.37, "RPBE": 0.44}}, "top_above_the_free_molecule_eV": {"covered": {"rev-vdW-DF2": -2.8, "r²SCAN+rVV10": -3.25, "optB88-vdW": -2.57, "RPBE": -0.63, "range": "2.62 eV, 113% of their mean size (0.68 eV without RPBE)", "signs": "agree"}, "clean": {"rev-vdW-DF2": -3.07, "r²SCAN+rVV10": -3.52, "optB88-vdW": -2.78, "RPBE": -1.66}}, "top_above_the_products_eV": {"covered": {"rev-vdW-DF2": 1.26, "r²SCAN+rVV10": 1.42, "optB88-vdW": 1.1, "RPBE": 1.36, "range": "0.32 eV, 25% of their mean size (0.32 eV without RPBE)"}, "clean": {"rev-vdW-DF2": 0.73, "r²SCAN+rVV10": 0.91, "optB88-vdW": 0.56, "RPBE": 0.7}}, "reaction_energy_eV": {"covered": {"rev-vdW-DF2": -0.87, "r²SCAN+rVV10": -0.95, "optB88-vdW": -0.73, "RPBE": -0.91, "range": "0.22 eV, 25% of their mean size (0.22 eV without RPBE)", "signs": "agree"}, "clean": {"rev-vdW-DF2": -0.33, "r²SCAN+rVV10": -0.43, "optB88-vdW": -0.19, "RPBE": -0.26}}, "rise_of_the_top_from_the_clean_face_eV": {"rev-vdW-DF2": 0.27, "r²SCAN+rVV10": 0.27, "optB88-vdW": 0.21, "RPBE": 1.03, "range": "0.82 eV, 184% of their mean size (0.06 eV without RPBE)", "signs": "agree"}, "entrance": "PET-MAD pressed the molecule through the layer onto the slab and lifted it off in several ways, and DFT relaxed only the highest point of the lowest one or two, with the height of its centre held and springs that keep its bonds from stretching far, which can raise it. A point whose layer then moved by over 0.8 Å is passed over, so the easiest way in may be lower. It lay 6.4 Å from the slab, and at -0.25 eV against the free molecule in rev-vdW-DF2. So no clear barrier over the gas was seen, but the potential may hide one further in. The layer moved by up to 0.4 Å in that relaxation, so a point further in may lie higher.", "rates": {"about": "By transition-state theory, at kT/h over the highest in free energy of the top and the two sides, with no tunnelling, diffusion or count of equivalent paths. Where two fragments meet, a constant is per site, and is to be multiplied by both coverages. The adsorbate's atoms vibrate harmonically on a rigid slab, with imaginary modes and those under 50 cm⁻¹ raised to that, which understates the entropy of what is loosely bound. They leave out the layer's own vibrations and the entropy of its arrangements.", "°C": [200, 300, 400], "forward": {"rev-vdW-DF2_zero_point_change_to_the_top_eV": -0.01, "rev-vdW-DF2_prefactor_over_the_top_at_300_°C_per_s": "5.6e+12", "log10_rate_constant_per_s": {"rev-vdW-DF2": [8.7, 9.4, 10.0], "r²SCAN+rVV10": [7.8, 8.7, 9.3], "optB88-vdW": [9.0, 9.6, 10.1], "RPBE": [8.0, 8.9, 9.5], "range": [1.2, 0.9, 0.8], "range_without_RPBE": [1.2, 0.9, 0.8]}}, "backward": {"rev-vdW-DF2_zero_point_change_to_the_top_eV": -0.02, "rev-vdW-DF2_prefactor_over_the_top_at_300_°C_per_s": "1.2e+13", "log10_rate_constant_per_s": {"rev-vdW-DF2": [-0.2, 2.1, 3.8], "r²SCAN+rVV10": [-2.0, 0.7, 2.6], "optB88-vdW": [1.5, 3.6, 5.0], "RPBE": [-1.4, 1.2, 3.0], "range": [3.5, 2.9, 2.4], "range_without_RPBE": [3.5, 2.9, 2.4]}}, "from_the_gas": {"about": "Of an ideal gas that is trapped at every collision, and then either leaves or takes this step, on 15 sites a nm². It assumes a free way to where the path begins, which may be a ready hole in the layer, so the real chance may be orders of magnitude lower.", "collisions_per_site_and_s_at_10_Pa": [8400.0, 7600.0, 7000.0], "log10_chance_per_collision_if_the_way_in_is_free": {"rev-vdW-DF2": [0.0, 0.0, 0.0], "r²SCAN+rVV10": [0.0, 0.0, 0.0], "optB88-vdW": [0.0, 0.0, 0.0], "RPBE": [-0.4, -1.3, -2.1], "range": [0.4, 1.3, 2.1], "range_without_RPBE": [0.0, 0.0, 0.0]}}}, "in_rev-vdW-DF2": {"apart": {"Si3H8*": "Si to 1 Co; H to 1 Co (×3); Si to 1 Co and 1 Si (×2)", "SiH3SiH2*": "Si to 2 Co and 3 Si; H to 1 Co (×2); Si to 1 Co and 1 Si", "SiH3*": "Si to 2 Co and 2 Si; H to 1 Co"}, "along_the_path": {"before": {"eV_against_the_top_on_the_structures_mesh": -0.39, "parting_Si5–Si8_Å": 2.71, "bonded": "Si to 1 Co; H to 1 Co (×3); Si to 1 Co and 1 Si (×2)"}, "top": {"eV_against_the_top_on_the_structures_mesh": 0.0, "parting_Si5–Si8_Å": 3.57, "bonded": "Si to 1 Co; H to 1 Co (×3); Si to 1 Co and 2 Si; Si to 1 Co and 1 Si"}, "after": {"eV_against_the_top_on_the_structures_mesh": -0.26, "parting_Si5–Si8_Å": 4.3, "bonded": "Si to 1 Co; H to 1 Co (×3); Si to 1 Co and 1 Si (×2)"}}, "at_the_top": {"bonds_to_the_slab_Å": {"Si1–Co(s)": [2.29], "H4–Co(s)": [1.52], "Si5–Co(s)": [2.16], "Si5–Si(s)": [2.75, 2.89], "H7–Co(s)": [1.5], "Si8–Si(s)": [2.32], "Si8–Co(s)": [2.33], "H11–Co(s)": [1.58]}, "own_bonds_Å": {"Si1–H2": 1.51, "Si1–H3": 1.51, "Si1–H4": 1.85, "Si1–Si5": 2.38, "Si5–H6": 1.52, "Si8–H9": 1.5, "Si8–H10": 1.49, "Si8–H11": 1.69}, "bader_charge_e": -0.07, "bader_charges_e": {"Si1": 1.61, "Si5": 0.9, "Si8": 1.63}, "work_function_eV": {"the_layer_alone": 3.44, "with_it": 3.6}, "wavenumbers_cm-1": "133i 92 123 173 201 247 297 317 334 360 412 420 433 454 465 504 589 635 665 667 739 781 894 905 1144 1625 1868 1927 2014 2033 2051 2100 2193", "to_the_nearest_spectators_Å": ["H4–H(l) 2.09", "H10–H(l) 2.13"], "structure_Å": "Si1 0.00 0.00 1.95; H2 -0.86 0.44 3.11; H3 0.83 -1.09 2.58; H4 -1.45 -0.96 1.30; Si5 1.58 1.76 1.71; H6 2.12 2.14 3.07; H7 2.66 3.29 1.09; Si8 -0.48 4.67 1.87; H9 0.73 5.03 2.69; H10 -1.59 4.30 2.79; H11 -0.93 6.23 1.40; Co(s) -0.93 -0.55 -0.06; Si(s) 0.51 1.08 -0.89; Si(s) 3.19 0.47 -0.11; Co(s) 2.21 2.61 -0.17; Si(s) 0.01 3.52 -0.08; Co(s) -0.99 5.78 -0.11; H(l) -2.19 -1.92 3.00; H(l) -3.14 3.57 4.05"}}, "notes": ["Some of the clean face's values are from a cell of another width."], "doubts": ["Some of these results are doubtful; see the notes after them."], "notes_on_the_results": {"doubts": ["In rev-vdW-DF2 1 of 4 starts of Si3H8* didn't stay as they were. The lowest of those became SiH3SiH2SiH2* + H*, 0.19 eV above the given state, which may be short-lived.", "On PET-MAD 23 of 56 starts of Si3H8* broke up, so it may split where it reaches the slab, as most of those starts put it in a ready hole in the layer. Its state is only the lowest that stayed whole.", "In rev-vdW-DF2 2 of 4 starts of Si3H8* on the clean face didn't stay as they were. The lowest of those became SiH3SiH2SiH2* + H*, 0.19 eV above the given state, which may be short-lived.", "On PET-MAD 58 of 112 starts of Si3H8* on the clean face broke up, so it may split as it lands. Its state is only the lowest that stayed whole."]}, "run_times": ["a search for a fragment's layers with the learned potential PET-MAD (236 atoms): 4,004 s on 16 vCPUs (AMD EPYC).", "anneals by molecular dynamics, and relaxations with a learned potential, and not DFT (182 atoms): 47 s on one shared H100.", "relaxations with a learned potential, and not DFT (182 atoms): 3 s on one shared H100.", "rev-vdW-DF2 relaxation of a slab in our DFT code, 4 runs (182 atoms): 355 to 525 s each on 16 vCPUs (AMD EPYC).", "rev-vdW-DF2 single point on a slab in our DFT code, with a search for lower electronic states, 3 runs (182 to 193 atoms): 168 to 2,221 s each on 16 vCPUs (AMD EPYC, Intel Xeon).", "a search for a fragment's poses with the learned potential PET-MAD (139 atoms): 1,536 s on 16 vCPUs (AMD EPYC).", "a search for a step's saddles with the learned potential PET-MAD, 2 runs (139 to 193 atoms): 2,184 to 4,522 s each on 16 vCPUs (AMD EPYC, Intel Xeon).", "a search for a fragment's poses among spectators with the learned potential PET-MAD (193 atoms): 3,159 s on 16 vCPUs (Intel Xeon).", "rev-vdW-DF2 search for a saddle and its ends in our DFT code, with the learned potential PET-MAD choosing the steps (193 atoms): 910 s on 16 vCPUs (AMD EPYC).", "r²SCAN+rVV10 single point on a slab in our DFT code, with a search for lower electronic states, 2 runs (182 to 193 atoms): 271 to 472 s each on 16 vCPUs (AMD EPYC).", "optB88-vdW single point on a slab in our DFT code, with a search for lower electronic states, 2 runs (182 to 193 atoms): 71 to 83 s each on 16 vCPUs (AMD EPYC).", "RPBE single point on a slab in our DFT code, with a search for lower electronic states, 2 runs (182 to 193 atoms): 44 to 49 s each on 16 vCPUs (AMD EPYC).", "rev-vdW-DF2 force constants of an adsorbate by finite differences in our DFT code, 2 runs (193 atoms): 978 to 1,198 s each on 16 vCPUs (AMD EPYC, Intel Xeon)."]}